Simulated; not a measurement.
{"formula": "YCo4Ge2", "space_group": "P4_2/mnm", "property": "magnetic ground state among collinear orders", "method": {"name": "r²SCAN", "program": "dft", "known_error": "On metals of V to Ni other than oxides and halides in our tests, it told rightly whether a magnet has a net moment or is an antiferromagnet in 82 of 96, made strong magnets' net moments 14% too large on average, and gave moments to 13 of 22 that have no magnetic order. Its competing phases and elements may have used any of our builds. Put on one zero, their energies agreed within 0.13 meV per atom in nine of ten, but about one magnetic run in fifty ended in another state."}, "notes": ["The moments are spins alone, and a site's is that within a sphere whose radius is about 0.4 of its atom's shortest bond.", "Moments that are too large can reverse the polarisation's sign, as they do in iron.", "r²SCAN puts the magnetic metals Cr, Fe and Co too low in energy beside many of their compounds, so one that has been made can seem unstable, most of all where that element is among its competing phases.", "In our tests r²SCAN made most magnetic metals' net moments too large, a few by over half. A weak moment can be several times too large, and even a large one may not be real."], "caution": "Some of these results are doubtful; see the notes after them.", "values": {"magnetic_order": "ferromagnetic", "kind_of_order_is_decided_in_this_method": true, "net_moment_μB_per_formula_unit": 6.1, "magnetisation_T": 0.72, "site_moments_μB": {"Y": -0.05, "Co": 1.68}, "spin_polarisation_at_fermi_level_percent": -37, "list_of_orders": [{"order": "parallel spins", "energy_meV_per_magnetic_atom": 0}, {"order": "spins opposed in 1/4 of the Co–Co pairs at 2.41 Å, 1/4 at 2.58 Å, 1/4 at 2.70 Å and half at 4.51 Å", "energy_meV_per_magnetic_atom": 52}, {"order": "spins opposed in none of the Co–Co pairs at 2.41 Å, half at 2.58 Å, none at 2.70 Å and all at 4.51 Å", "energy_meV_per_magnetic_atom": 56}, {"order": "spins opposed in none of the Co–Co pairs at 2.41 Å, none at 2.58 Å, all at 2.70 Å and all at 4.51 Å", "energy_meV_per_magnetic_atom": 59}, {"order": "spins opposed in all of the Co–Co pairs at 2.41 Å, half at 2.58 Å, none at 2.70 Å and all at 4.51 Å", "energy_meV_per_magnetic_atom": 91}]}, "structure": {"cell": {"a": 7.141, "c": 3.883}, "sites": [["Y", "2a", 0, 0, 0], ["Co", "8i", 0.143, 0.5899, 0], ["Ge", "4f", 0.2846, 0.2846, 0]], "relaxed_in": "r²SCAN", "starting_structure": "a calculated one from the Alexandria database"}, "ground_state": {"method": "r²SCAN", "program": "dft", "energy_above_hull_meV_per_atom": 101}, "notes_on_the_results": {"notes": ["By their coarse meshes of k-points, the list's energies can be several meV off.", "The polarisation is averaged over about 0.1 eV, and is negative since it favours the minority spin.", "This is the lowest state found from 18 collinear starts. The list's distances and energies, per Co, are from rougher runs with fewer k-points, on the structure relaxed from parallel spins. With the two compared states relaxed and with the full k-points, the best other state of short period (spins opposed in none of the pairs at 2.41 Å, none at 2.58 Å, all at 2.70 Å and all at 4.51 Å) lies 38 meV per Co higher. An order that turns over less often, as with two layers up and two down, or unevenly, as with one spin in four, lies closer to parallel spins, at +35 meV per Co with the full k-points, but isn't counted as the best other state. The list leaves out further states, from +71 up.", "The best other state, which lay at +59 meV per Co in the rougher runs, has relaxed into a structure that differs from the ground state's by a strain of up to 4.5% and shifts of up to 0.10 Å. A start with parallel spins that is relaxed from there reaches no clearly lower form."]}}